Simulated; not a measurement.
{"formula": "DyCu4Au", "space_group": "F-43m", "property": "surface energy and work function", "of": {"face": "(1 1 0)", "terminations": ["2 Cu, with DyCu2Au at 1.25 Å beneath it as cut", "DyCu2Au, with 2 Cu at 1.25 Å beneath it as cut"]}, "method": {"name": "r²SCAN on a slab", "program": "our DFT code", "known_error": "In our r²SCAN tests, work functions were 0.2 eV too low on average and up to 0.7 (37 faces of 16 crystals), and five elements' mean surface energies within 21% of measurement; compounds' are untested."}, "notes": ["The surface stress is rough: in our test on one face of a metal, it went from 0.8 to 1.9 N/m with the mesh and the thickness.", "The cut breaks 19.9 Cu–Au (2.92 Å), 19.9 Dy–Cu (2.92 Å), 17.1 Cu–Cu (2.47 to 2.51 Å) and 5.7 Dy–Au (3.05 Å) bonds per nm², for the two new faces together.", "The slab's two sides differ, so its energy and stress are their means, and any pair of numbers is in the order of the terminations.", "The slab is bare and stoichiometric. A learned potential (PET-OMat) chose its cut and starting positions, from which r²SCAN relaxed it, with its middle held. A reconstruction may have been missed, and no other thickness was tried.", "The values leave out spin–orbit coupling.", "The remaining notes are on the crystal's structure and ground state.", "Dy is calculated as trivalent, with its 4f electrons held in the core, so their moment and levels are left out. Its PAW file is pslibrary's, regenerated with an added f projector that was set by agreement with VASP.", "The ground state's values with spin–orbit coupling are our DFT code's without it, plus the changes that VASP finds in r²SCAN, since our DFT code can't add it with our PAW files that hold 4f electrons in the core."], "values": {"mean_surface_energy_J_per_m2": 1.65, "work_function_eV": [4.3, 3.43], "mean_tensile_surface_stress_averaged_over_directions_N_per_m": 1.3, "outer_atoms_move_out_from_slab_middle_A": [{"Cu": -0.12}, {"Dy": -0.06, "Au": -0.25, "Cu": -0.08}]}, "structure": {"cell": {"a": 7.049}, "sites": [["Dy", "4a", 0, 0, 0], ["Cu", "16e", 0.6241, 0.6241, 0.6241], ["Au", "4c", 0.25, 0.25, 0.25]], "relaxed_in": "r²SCAN", "starting_structure": "a calculated one from the Open Quantum Materials Database", "slab": {"atoms": 30, "thickness_A": 12.5, "surface_cell": {"a": 4.98, "b": 7.05, "gamma": 90.0}}}, "ground_state": {"method": "r²SCAN", "program": "our DFT code", "energy_above_hull_meV_per_atom": 0, "magnetic_order_without_4f_moments": "none"}, "notes_on_the_results": {"notes": ["Another cut of this face gives 1.66 J/m²."]}, "run_times": {"this_property": ["The learned potential PET-OMat, first guess at the structure, which DFT may not use (6 atoms): 11 s on 4 vCPUs (Intel Xeon).", "The learned potential PET-OMat, screening and relaxations of candidate slabs, 3 runs (at most 112 atoms): from 38 s (1 face) to 2.9 min (7 faces) on 16 vCPUs (AMD EPYC), summing to 4.5 min.", "Our DFT code, r²SCAN relaxation in a fixed cell, 7 runs (cell with vacuum): from 18 s (24 atoms, 64 k-points, 4 steps) to 96 s (48 atoms, 32 k-points, 4 steps) on 16 vCPUs (AMD EPYC), summing to 5.8 min.", "Our DFT code, r²SCAN single point, 9 runs: from 24 s (24 atoms, 121 k-points, cell with vacuum) to 90 s (48 atoms, 66 k-points, cell with vacuum) on 16 vCPUs, summing to 8.1 min.", "Our DFT code, r²SCAN single point, 3 runs (6 atoms): from 64 s (1,936 k-points) to 3.4 min (2,288 k-points) on 4 vCPUs (AMD EPYC), summing to 6.4 min.", "Together these used 5.3 vCPU-hours.", "These runs were for 7 cuts of its faces together."]}}